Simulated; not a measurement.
{"material": "amorphous SiO₂/largely crystalline HfO₂ with an oxide layer of 50% Ba and 50% Pa", "family": "dipole layers between amorphous silica and largely crystalline hafnia", "design": {"dopant": "Ba", "codopant": "Pa", "share": 50}, "added_cations_1e14_per_cm2": {"Ba": 3.63, "Pa": 3.63}, "method": "Learned potentials made this structure. NEP89 quenched the two films, and PET-MAD relaxed them, and then, with every mass set to 25 u, melted the middle of the stack at 5000 K, held it at 3200 K for 4.5 ps, cooled it to 1400 K in 9 ps and then to 100 K, and relaxed it. r²SCAN at 500 eV (PAW, Γ point, dipole correction) then relaxed it for up to 12 steps, towards 0.12 eV/Å. Atoms tagged 0 stayed where the potentials put them, and those tagged 2 moved as one body. The undoped stacks' and crystalline oxides' values were calculated beforehand in the DFT code, with the same PAW files. A threshold shift is the vacuum step of a blank, which is the same stack with a layer of HfO₂, less this stack's.", "check_against_measurements": "This method missed its check: for six elements, differences between mean shifts were 0.32 V off, where 0.25 was allowed and predicting no change gives 0.44. That supports a large change's direction, and not its size. The other quantities are unchecked. No measured shift was compared for Ba. No measured shift was compared for Pa.", "limits": "There is no silicon channel, gate metal or fixed charge, and the layer was put at the interface by hand. The potentials have no explicit long-range electrostatics. PET-MAD's energies favour large dipoles more than r²SCAN's do, so it probably exaggerates differences between layers. The slab's free faces can set its gap. The melt's height is fixed by an assumed volume for each oxide, which the added thickness mostly repeats.", "note": "This is one small glass. Its step scatters from glass to glass by 0.6 to 1.2 V, depending on the layer, so only the mean of many is a prediction. A state's shares are as the DFT code divides it among the atoms, and another division would give other shares.", "zero_of_the_shifts": "The blank only adds HfO₂ to HfO₂, which should shift nothing, yet its vacuum step lies 0.26 ± 0.05 V from that of the stack with no layer, for an unknown cause. So the zero of these shifts is unsure by about that much, and those from the blank were mostly more negative than the measured ones.", "threshold_shift_of_all_cells_V": {"mean": -0.665, "standard_error": 0.073, "cells": 128, "mean_from_the_stack_with_no_layer": -0.401}, "r2SCAN": {"vacuum_step_hafnia_less_silica_eV": -1.556, "slab_gap_eV": 2.642, "highest_filled_state_shares": {"O": 0.94, "Si": 0.04, "Hf": 0.0, "Ba": 0.02, "Pa": 0.0}, "lowest_empty_state_shares": {"O": 0.11, "Si": 0.0, "Hf": 0.01, "Ba": 0.0, "Pa": 0.88}, "threshold_shift_V": 0.28, "largest_force_left_eV_per_angstrom": 0.183, "dopants": {"Ba": {"effective_coordination_number": 4.64, "oxygen_bond_angstrom": 2.641, "share_of_its_oxygens_on_Si": 0.65, "share_of_its_oxygens_on_Hf": 0.35}, "Pa": {"effective_coordination_number": 6.42, "oxygen_bond_angstrom": 2.235, "share_of_its_oxygens_on_Si": 0.29, "share_of_its_oxygens_on_Hf": 0.62}}, "Si_O_Si_bridges": 41, "oxygens_on_one_Si": 14, "O_O_bonds": 0}, "structure_from_the_learned_potentials": {"cell_angstrom": [10.5, 10.5, 30.0], "elements": "O O O O O O Si O Si Si Si O O O O O Si Si Si O O O O O O Si Si Si O O O Si O O O O Si O O O O Si O O O O Si Si O O Si Si O O Si O O O O O Si Si Si Si O O O Si O O O Si O O Hf O O Hf Hf Hf O O O Hf O O O O Hf O O O Hf O O Hf O O O O Hf O Hf O O Hf O O O O O O Hf Hf Hf O Hf Hf O O O Hf Hf O Hf O O O Hf O Hf O O O O O O O O Hf Hf O O Hf O Ba Ba O O O O O O O O O Ba Pa Pa Pa O O O Pa Ba O", "tags": "0100011001001011101011011001110111101000011011110111000011000001101010102222111211211221221221212221112212222111221111111222111212112121212222111111111111111111111111", "positions_angstrom": [[2.609, 7.785, 8.309], [9.476, 4.288, 9.812], [5.663, 5.964, 8.526], [4.306, 8.141, 6.36], [8.296, 1.01, 6.197], [10.129, 6.326, 11.386], [6.501, 9.532, 16.285], [8.242, 5.737, 7.521], [5.286, 4.387, 8.46], [0.445, 3.224, 14.036], [10.488, 8.053, 6.474], [6.395, 3.799, 7.45], [3.395, 3.212, 11.588], [2.153, 3.563, 5.74], [5.364, 3.808, 9.947], [1.338, 9.963, 9.292], [2.073, 4.148, 11.629], [8.825, 5.439, 6.034], [1.318, 8.338, 9.076], [3.838, 4.085, 7.798], [4.488, 1.304, 9.973], [2.15, 5.665, 12.196], [0.274, 1.742, 6.03], [9.378, 3.764, 14.117], [2.04, 10.044, 14.661], [6.728, 1.001, 6.527], [0.624, 3.317, 6.275], [1.382, 0.697, 15.529], [7.911, 6.56, 9.823], [6.764, 4.007, 13.827], [6.477, 1.127, 8.155], [5.664, 0.284, 9.321], [8.805, 9.941, 19.03], [6.536, 10.201, 10.488], [5.781, 2.302, 12.038], [6.797, 8.0, 7.545], [0.382, 3.574, 9.395], [1.538, 8.068, 5.957], [9.853, 0.628, 8.225], [2.889, 5.972, 6.285], [6.051, 10.086, 6.104], [1.068, 6.889, 11.889], [0.612, 2.045, 9.884], [4.785, 4.361, 5.381], [0.476, 1.654, 14.476], [0.978, 3.314, 12.504], [5.923, 2.621, 13.619], [0.084, 0.511, 9.637], [9.567, 6.902, 5.736], [9.943, 0.012, 11.0], [8.17, 4.756, 13.538], [8.906, 5.56, 10.666], [9.976, 4.324, 5.705], [4.895, 9.647, 8.425], [7.15, 6.618, 8.338], [6.222, 2.207, 5.544], [4.573, 2.922, 14.449], [1.514, 7.784, 10.583], [7.487, 4.775, 5.271], [0.604, 3.731, 7.829], [3.409, 4.463, 6.264], [5.507, 8.925, 7.107], [6.265, 3.812, 5.83], [4.731, 2.639, 10.854], [2.558, 1.62, 16.179], [0.049, 7.833, 8.126], [6.666, 8.174, 17.147], [2.859, 7.511, 6.725], [1.573, 4.384, 10.117], [9.984, 9.557, 6.126], [7.558, 5.698, 17.2], [9.77, 0.587, 6.618], [8.812, 3.569, 22.714], [1.819, 8.82, 22.721], [7.063, 10.234, 23.2], [3.563, 1.174, 24.729], [1.814, 4.577, 19.168], [3.601, 0.672, 19.55], [1.829, 3.244, 20.659], [5.314, 2.321, 24.302], [0.062, 7.408, 20.916], [3.517, 7.442, 20.822], [3.568, 8.865, 24.68], [8.212, 7.374, 16.036], [4.16, 3.308, 17.023], [1.816, 6.098, 22.912], [7.065, 6.424, 24.724], [6.924, 0.372, 17.145], [7.064, 4.983, 23.198], [1.815, 3.57, 22.717], [0.083, 9.93, 20.993], [5.317, 3.567, 22.716], [3.564, 10.233, 23.203], [7.055, 7.449, 20.818], [8.814, 8.818, 22.718], [7.024, 6.018, 19.347], [0.066, 6.424, 24.726], [5.313, 0.846, 22.914], [7.065, 1.175, 24.724], [8.153, 6.08, 14.438], [0.041, 5.981, 19.402], [3.099, 5.661, 17.19], [8.813, 2.321, 24.3], [3.566, 3.616, 24.674], [1.958, 9.937, 19.049], [1.817, 7.569, 24.304], [1.815, 0.848, 22.913], [0.064, 1.176, 24.727], [3.566, 6.422, 24.725], [7.429, 9.068, 15.008], [5.254, 7.094, 19.064], [3.572, 4.705, 21.012], [0.064, 10.235, 23.202], [3.565, 4.983, 23.198], [8.852, 8.583, 20.589], [7.077, 9.958, 21.005], [5.327, 3.334, 20.547], [3.552, 5.992, 19.333], [7.04, 4.706, 21.036], [0.088, 2.559, 17.174], [5.211, 9.896, 19.145], [5.315, 7.57, 24.3], [1.815, 2.321, 24.302], [0.064, 8.866, 24.678], [5.296, 8.506, 20.601], [0.459, 0.061, 16.722], [8.598, 2.021, 18.782], [8.814, 0.845, 22.912], [1.753, 8.558, 20.599], [5.313, 8.818, 22.715], [7.006, 0.626, 19.268], [3.594, 2.156, 20.932], [5.315, 6.095, 22.91], [8.746, 4.568, 19.18], [7.062, 8.867, 24.674], [8.85, 7.102, 19.118], [7.065, 3.618, 24.676], [3.536, 9.943, 21.125], [0.062, 3.617, 24.673], [0.064, 4.985, 23.199], [8.815, 7.57, 24.303], [8.815, 6.097, 22.912], [0.058, 2.138, 20.534], [8.77, 3.206, 20.634], [2.082, 2.02, 18.894], [7.81, 10.194, 12.518], [1.778, 10.184, 12.238], [6.557, 1.353, 14.358], [5.344, 4.662, 19.053], [4.975, 10.002, 15.877], [1.053, 7.848, 13.14], [8.124, 4.938, 11.941], [7.029, 2.137, 20.753], [10.475, 5.138, 17.34], [9.919, 7.884, 16.464], [1.738, 7.126, 19.042], [5.348, 5.285, 15.959], [0.093, 0.73, 18.731], [5.013, 1.625, 16.256], [1.969, 3.78, 17.063], [1.363, 4.14, 14.986], [0.063, 4.668, 21.042], [6.969, 3.102, 16.591], [8.785, 3.809, 17.06], [1.672, 7.753, 15.817], [5.247, 1.846, 18.927]]}, "structure_after_r2SCAN": {"cell_angstrom": [10.5, 10.5, 30.0], "elements": "O O O O O O Si O Si Si Si O O O O O Si Si Si O O O O O O Si Si Si O O O Si O O O O Si O O O O Si O O O O Si Si O O Si Si O O Si O O O O O Si Si Si Si O O O Si O O O Si O O Hf O O Hf Hf Hf O O O Hf O O O O Hf O O O Hf O O Hf O O O O Hf O Hf O O Hf O O O O O O Hf Hf Hf O Hf Hf O O O Hf Hf O Hf O O O Hf O Hf O O O O O O O O Hf Hf O O Hf O Ba Ba O O O O O O O O O Ba Pa Pa Pa O O O Pa Ba O", "tags": "0100011001001011101011011001110111101000011011110111000011000001101010102222111211211221221221212221112212222111221111111222111212112121212222111111111111111111111111", "positions_angstrom": [[2.609, 7.785, 8.309], [9.397, 4.235, 9.804], [5.663, 5.964, 8.526], [4.306, 8.141, 6.36], [8.296, 1.01, 6.197], [10.062, 6.178, 11.454], [5.727, 9.648, 15.767], [8.242, 5.737, 7.521], [5.286, 4.387, 8.46], [0.111, 3.27, 13.884], [10.488, 8.053, 6.474], [6.395, 3.799, 7.45], [3.297, 3.173, 11.538], [2.153, 3.563, 5.74], [5.336, 3.818, 9.951], [1.333, 9.93, 9.325], [1.988, 4.118, 11.602], [8.825, 5.439, 6.034], [1.306, 8.31, 9.083], [3.838, 4.085, 7.798], [4.486, 1.317, 9.976], [2.127, 5.617, 12.21], [0.274, 1.742, 6.03], [9.058, 3.804, 13.861], [1.316, 9.938, 14.693], [6.728, 1.001, 6.527], [0.624, 3.317, 6.275], [0.768, 0.683, 15.488], [7.94, 6.608, 9.786], [6.488, 4.302, 13.884], [6.477, 1.127, 8.155], [5.658, 0.296, 9.324], [7.912, 9.963, 18.884], [6.53, 10.27, 10.515], [5.721, 2.422, 12.086], [6.797, 8.0, 7.545], [0.333, 3.564, 9.385], [1.538, 8.068, 5.957], [9.853, 0.628, 8.225], [2.889, 5.972, 6.285], [6.051, 10.086, 6.104], [0.999, 6.8, 11.883], [0.608, 2.044, 9.868], [4.785, 4.361, 5.381], [0.06, 1.718, 14.369], [0.832, 3.316, 12.439], [5.801, 2.806, 13.668], [0.09, 0.505, 9.644], [9.567, 6.902, 5.736], [9.962, 0.028, 11.021], [7.924, 4.917, 13.408], [8.831, 5.529, 10.631], [9.976, 4.324, 5.705], [4.895, 9.647, 8.425], [7.15, 6.618, 8.338], [6.222, 2.207, 5.544], [4.321, 3.0, 14.325], [1.426, 7.692, 10.573], [7.487, 4.775, 5.271], [0.604, 3.731, 7.829], [3.409, 4.463, 6.264], [5.507, 8.925, 7.107], [6.265, 3.812, 5.83], [4.685, 2.657, 10.855], [1.986, 1.509, 16.206], [0.049, 7.833, 8.126], [5.498, 8.129, 16.328], [2.859, 7.511, 6.725], [1.494, 4.419, 10.103], [9.984, 9.557, 6.126], [6.795, 5.808, 16.947], [9.77, 0.587, 6.618], [7.934, 3.564, 22.552], [0.941, 8.815, 22.559], [6.184, 10.228, 23.038], [2.684, 1.169, 24.567], [0.969, 4.637, 19.056], [2.72, 0.69, 19.353], [0.96, 3.27, 20.516], [4.436, 2.316, 24.14], [-0.805, 7.439, 20.759], [2.665, 7.474, 20.655], [2.689, 8.86, 24.518], [7.476, 7.474, 15.787], [3.306, 3.502, 16.766], [0.937, 6.093, 22.75], [6.187, 6.419, 24.562], [5.986, 0.275, 16.982], [6.186, 4.978, 23.036], [0.936, 3.565, 22.555], [-0.799, 9.962, 20.8], [4.439, 3.562, 22.554], [2.685, 10.228, 23.041], [6.169, 7.44, 20.697], [7.936, 8.813, 22.556], [6.17, 6.035, 19.218], [-0.813, 6.419, 24.564], [4.434, 0.841, 22.752], [6.186, 1.17, 24.562], [8.1, 6.264, 14.262], [-0.822, 6.029, 19.244], [2.255, 5.768, 17.134], [7.935, 2.316, 24.138], [2.687, 3.61, 24.512], [1.075, 9.99, 18.905], [0.938, 7.564, 24.142], [0.936, 0.842, 22.751], [-0.815, 1.17, 24.565], [2.688, 6.417, 24.563], [7.007, 9.298, 14.8], [4.444, 7.163, 18.861], [2.701, 4.71, 20.868], [-0.814, 10.23, 23.04], [2.686, 4.978, 23.036], [7.97, 8.602, 20.44], [6.193, 9.963, 20.834], [4.451, 3.343, 20.385], [2.714, 6.044, 19.193], [6.198, 4.698, 20.87], [-0.744, 2.661, 17.045], [4.344, 9.93, 18.996], [4.437, 7.565, 24.138], [0.936, 2.316, 24.14], [-0.815, 8.861, 24.516], [4.436, 8.536, 20.444], [-0.305, 0.182, 16.616], [7.772, 2.025, 18.605], [7.936, 0.84, 22.75], [0.888, 8.596, 20.436], [4.434, 8.813, 22.553], [6.142, 0.618, 19.077], [2.745, 2.163, 20.746], [4.437, 6.09, 22.748], [7.883, 4.584, 18.969], [6.184, 8.861, 24.512], [7.952, 7.116, 19.014], [6.186, 3.612, 24.514], [2.662, 9.972, 20.95], [-0.817, 3.612, 24.511], [-0.814, 4.98, 23.037], [7.937, 7.565, 24.141], [7.937, 6.092, 22.75], [-0.822, 2.177, 20.383], [7.892, 3.231, 20.462], [1.19, 2.074, 18.762], [7.792, 10.593, 12.554], [1.778, 10.046, 12.295], [6.581, 1.684, 14.456], [4.462, 4.713, 18.936], [4.415, 10.386, 15.111], [0.962, 7.752, 13.134], [7.843, 5.006, 11.811], [6.143, 2.143, 20.542], [9.702, 5.194, 17.173], [9.017, 8.01, 16.599], [0.863, 7.184, 18.899], [4.458, 5.553, 15.782], [-0.797, 0.766, 18.595], [4.364, 1.817, 16.163], [1.194, 3.824, 17.005], [0.928, 4.209, 14.91], [-0.83, 4.691, 20.874], [6.068, 3.224, 16.687], [7.968, 3.876, 16.88], [0.764, 7.689, 15.818], [4.359, 1.881, 18.662]]}, "run_times": ["melt and quench of 2 cells with the learned potential PET-MAD, 64 runs (166 atoms): 2,533 to 7,048 s each on 4 vCPUs (AMD EPYC, Intel Xeon).", "r²SCAN relaxation, 128 runs (166 atoms): 292 to 1,799 s each on 16 vCPUs (AMD EPYC, Intel Xeon).", "HSE06 single point, 4 runs (166 atoms): 450 to 884 s each on 16 vCPUs (AMD EPYC, Intel Xeon)."]}